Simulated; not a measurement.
{"formula": "K3NpF8", "space_group": "I4/mmm", "property": "relaxed structure and formation energy", "method": {"name": "r²SCAN", "program": "dft", "known_error": "On compounds of Pa to Cm in our tests, with or without rVV10, it missed over 50 measured formation enthalpies by 0.07 to 0.08 eV per atom and 147 volumes by 2.2% on average."}, "notes": ["A learned potential took the relaxation's first steps, and DFT finished it. No distortion of lower symmetry was looked for, except any that an order of spins or orbitals brings, so the crystal may be unstable against one.", "The values with spin–orbit coupling rest on a further run, with no atom moved and the spins started along c. All the others leave it out. With Pa to Cm we haven't tested the coupling's effect on the formation energy against measurement, and it can differ much between functionals and between programs.", "The hull is built from a list of measured and predicted phases of these elements, in the same method. Most of those were relaxed by a learned potential and then loosely by DFT, which in a few left the potential's cell as it was.", "In our tests the cohesive energies of Th to Cm missed by up to 1 eV per atom.", "A label such as K1 counts that element's sites, in the structure's order.", "The formation energy is relative to bcc K, α-Np and F₂ molecules.", "Our list of phases has no other structure of this formula, so none was compared.", "A partly filled 5f shell has several states in r²SCAN, and a calculation can end in one that is up to 0.1 eV per atom above the lowest, with another gap and another ranking of the magnetic orders.", "The moments on neptunium are the spins alone, without the orbital moment, which opposes the spin and is usually as large or larger. The real moments on neptunium, and their order, may be quite different, or they may vanish.", "Neptunium has no stable isotope, so this crystal is radioactive.", "r²SCAN can choose the wrong magnetic order, or give one to a crystal that really has none."], "caution": "Some of these results are doubtful; see the notes after them.", "structure": {"cell": {"a": 5.91, "c": 11.645}, "sites": [["K", "2a", 0, 0, 0], ["K", "4d", 0, 0.5, 0.25], ["Np", "2b", 0, 0, 0.5], ["F", "16m", 0.2144, 0.2144, 0.3919]], "relaxed_in": "r²SCAN", "before_relaxation": {"source": "a calculated one, made by putting other elements into a structure from the Materials Project or the Crystallography Open Database and relaxing it with the learned potential PET-OMat", "space_group": "I4/mmm", "cell": {"a": 5.996, "c": 11.924}, "sites": [["K", "2a", 0, 0, 0], ["K", "4d", 0, 0.5, 0.25], ["Np", "2b", 0, 0, 0.5], ["F", "16m", 0.2123, 0.2123, 0.3928]]}}, "values": {"formation_energy_eV_per_atom": -3.41, "energy_above_hull_meV_per_atom": 0, "cohesive_energy_eV_per_atom": 4.57, "band_gap_eV": 0.89, "gap_is_direct": false, "least_direct_gap_eV": 0.91, "density_g_per_cm3": 4.13, "volume_Å3_per_atom": 16.95, "magnetic_order": "ferromagnetic", "kind_of_order_is_decided_in_this_method": false, "net_moment_μB_per_formula_unit": 2.0, "formation_energy_with_spin_orbit_eV_per_atom": -3.425, "band_gap_with_spin_orbit_eV": 0.85, "dimensions_of_bonding": 3, "is_polar": false, "nearest_neighbours_Å": {"Np–F": 2.19, "K–F": 2.68}, "neighbours": {"K1": "8 F at 2.70 Å [distorted KF₈ cube]", "K2": "8 F at 2.68 Å [distorted KF₈ cube]", "Np": "8 F at 2.19 Å [NpF₈ cube]", "F": "1 Np at 2.19 Å and 3 K (2 at 2.68 and 1 at 2.70 Å)"}, "lowest_mixture_of_other_formulas": [{"formula": "K2NpF7", "space_group": "P2_1/c", "share_of_atoms": 0.833, "formation_energy_eV_per_atom": -3.473, "structure_is_by_analogy": true}, {"formula": "KF", "space_group": "Fm-3m", "share_of_atoms": 0.167, "formation_energy_eV_per_atom": -2.929, "structure_is_from": "the Materials Project"}], "energy_above_that_mixture_meV_per_atom": -28}, "notes_on_the_results": {"notes": ["The lowest orders that were compared lie within 1 meV per magnetic atom of each other, so in this method the crystal would order only below about 10 K, if at all, unless other pairs of spins couple more strongly.", "The relaxed crystal is itself among the listed phases, one from OQMD.", "The magnetic order is undecided, since the lowest states are too close to rank with confidence.", "The band gap is indirect, from the zone-boundary point k = (0.5, 0.5, 0) to Γ. Both edges of the gap belong to the majority spin. The least direct gap within one spin lies at Γ. r²SCAN puts the filled 5f levels of neptunium too high and the empty ones too low, so the real gap may be much wider than r²SCAN's, as it was by 1.5 to 2 eV in our tests of three dioxides. Here k is in the reciprocal axes of the conventional cell."]}, "run_times": {"relaxation_and_ground_state": ["r²SCAN single point, 7 runs: from 10 s (12 atoms, 5×5×5 k-mesh, light settings) to 46 s (12 atoms, 256 k-points, spin-polarised) on 4 vCPUs, summing to 3.1 min.", "r²SCAN single point, 7 runs (spin-polarised): from 12 s to 2.1 min (both of those: 24 atoms, 64 k-points, light settings) on 16 vCPUs, summing to 3.6 min.", "r²SCAN relaxation (12 atoms, 5×5×5 k-mesh, spin-polarised, 5 steps): 27 s on 16 vCPUs (Intel Xeon).", "r²SCAN single point with band energies (12 atoms, 200 k-points, bands at 71 k-points, spin-polarised): 20 s on 16 vCPUs (Intel Xeon).", "r²SCAN single point with band energies, 2 runs (12 atoms, spin-polarised): 15 s (75 k-points, bands at 13 k-points) and 22 s (200 k-points, bands at 7 k-points) on 4 vCPUs (AMD EPYC).", "r²SCAN+SOC single point with band energies (12 atoms, 75 k-points, bands at 13 k-points): 33 s on 16 vCPUs (Intel Xeon).", "Together these used 93 vCPU-minutes."]}}